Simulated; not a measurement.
{"formula": "K2VCl4F", "space_group": "P4/mmm", "property": "relaxed structure and formation energy", "method": {"name": "r²SCAN+U+rVV10 (U = 1 eV on V)", "program": "dft", "known_error": "On oxides and halides with a U in our tests, it missed measured formation enthalpies by 0.03 eV per atom and volumes by 2% on average. Its competing phases and elements may have used any of our builds. Put on one zero, their energies agreed within 0.13 meV per atom in nine of ten, but about one magnetic run in fifty ended in another state."}, "notes": ["A learned potential took the relaxation's first steps, and DFT finished it. No distortion of lower symmetry was looked for, except any that an order of spins or orbitals brings, so the crystal may be unstable against one.", "The hull is built from a list of measured and predicted phases of these elements, in the same method. Most of those were relaxed by a learned potential and then loosely by DFT, which in a few left the potential's cell as it was.", "The energies of the metals with a U, and of O₂, F₂ and Cl₂, each have a shift that is fitted to measured formation enthalpies.", "In our tests on fluorides of Cr and Co, the method favoured the metal's higher valence by about 0.2 eV per metal atom, which bears on the energy above the hull.", "The formation energy is relative to bcc K, V's fitted energy, Cl₂'s fitted energy and F₂'s fitted energy.", "Our list of phases has no other structure of this formula, so none was compared.", "Its gap is called direct or indirect in the zone of the magnetic cell, which is twice as large as the crystal's primitive cell and folds its bands.", "In our tests on five chlorides and bromides, the gap in r²SCAN with a U was up to 1.5 eV too narrow. We have tested no fluoride, whose gap may be several eV too narrow.", "r²SCAN+U+rVV10 can choose the wrong magnetic order, or give one to a crystal that really has none."], "caution": "Some of these results are doubtful; see the notes after them.", "values": {"formation_energy_eV_per_atom": -2.197, "energy_above_hull_meV_per_atom": 0, "band_gap_eV": 1.65, "gap_is_direct": true, "least_direct_gap_eV": 1.65, "density_g_per_cm3": 2.41, "volume_Å3_per_atom": 24.94, "magnetic_order": "antiferromagnetic", "kind_of_order_is_decided_in_this_method": true, "net_moment_μB_per_formula_unit": 0.0, "dimensions_of_bonding": 3, "is_polar": false, "nearest_neighbours_Å": {"V–F": 1.96, "V–Cl": 2.38, "K–Cl": 3.2}, "neighbours": {"K": "8 Cl at 3.20 Å [KCl₈ cube]", "V": "2 F at 1.96 Å (180° apart) and 4 Cl at 2.38 Å [VF₂Cl₄ octahedron]", "Cl": "1 V at 2.38 Å and 4 K at 3.20 Å", "F": "2 V at 1.96 Å (180° apart)"}, "shortest_distances_of_other_pairs_Å": {"K–F": 3.56, "K–K": 3.93, "V–V": 3.93}, "lowest_mixture_of_other_formulas": [{"formula": "K3VCl6", "space_group": "P2_1/c", "share_of_atoms": 0.833, "formation_energy_eV_per_atom": -1.991, "structure_is_by_analogy": true}, {"formula": "VF3", "space_group": "R-3c", "share_of_atoms": 0.167, "formation_energy_eV_per_atom": -3.189}], "energy_above_that_mixture_meV_per_atom": -6}, "structure": {"cell": {"a": 7.128, "c": 3.927}, "sites": [["K", "2e", 0, 0.5, 0.5], ["V", "1a", 0, 0, 0], ["Cl", "4j", 0.2364, 0.2364, 0], ["F", "1b", 0, 0, 0.5]], "relaxed_in": "r²SCAN+U+rVV10 (U = 1 eV on V)", "before_relaxation": {"source": "a calculated one, made by putting other elements into a structure from the Materials Project or the Crystallography Open Database and relaxing it with the learned potential PET-OMat", "space_group": "P4/mmm", "cell": {"a": 7.345, "c": 4.033}, "sites": [["K", "2e", 0, 0.5, 0.5], ["V", "1a", 0, 0, 0], ["Cl", "4j", 0.2321, 0.2321, 0], ["F", "1b", 0, 0, 0.5]]}}, "notes_on_the_results": {"notes": ["Through its 4 Cl and 2 F, V shares corners with 2 V (V–F–V 180°). That count leaves out K.", "Occupations of the d shells' natural orbitals, out of 1 for each spin, with U = 1 eV on V: V, majority 0.99 × 2, 0.29, 0.21, 0.12 and minority 0.25, 0.18, 0.09, 0.07 × 2.", "The electrons with a U may settle in several states, and this is the lowest that a search found in this cell. The orbitals with a U have less symmetry than the starting structure, and the atoms were free to follow."]}, "run_times": {"relaxation_and_ground_state": ["r²SCAN+U+rVV10 single point, 17 runs: from 14 s to 32 s (both of those: 8 atoms, 48 k-points, spin-polarised) on 4 vCPUs (Intel Xeon), summing to 5.9 min.", "r²SCAN+U+rVV10 search for the lowest filling of the orbitals, 2 runs (spin-polarised, light settings): 1.8 min (16 atoms, 8 k-points) and 3.1 min (8 atoms, 12 k-points) on 4 vCPUs (Intel Xeon).", "r²SCAN+U+rVV10 relaxation (8 atoms, 48 k-points, spin-polarised, 6 steps): 70 s on 4 vCPUs (Intel Xeon).", "r²SCAN+U+rVV10 relaxation, 4 runs (spin-polarised): from 8 s (8 atoms, 54 k-points, 3 steps) to 42 s (8 atoms, 192 k-points, 2 steps) on 16 vCPUs, summing to 84 s.", "r²SCAN+U+rVV10 single point with band energies, 2 runs (16 atoms, 96 k-points, spin-polarised): 12 s (bands at 41 k-points) and 45 s (bands at 66 k-points) on 16 vCPUs.", "Together these used 85 vCPU-minutes."]}}